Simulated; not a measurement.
{"formula": "Bi3TaO7", "space_group": "P-1", "property": "point defect", "of": {"defect": "interstitial Ta"}, "method": {"name": "HSE06 supercell at one k-point, with the atoms held where r²SCAN left them after a search in PBEsol, and corrected for its size", "program": "VASP 6.6.1, with our DFT code for the band gap and the permittivities, and pydefect 0.10.1 for the correction"}, "notes": ["Charges from +5 to +1 were calculated, in a supercell of 66 atoms whose images lie 10.0 Å apart. There, at one mean-value k-point, away from Γ, VASP relaxed 13 defect structures with PBEsol, and then, with r²SCAN, the best at each charge that the defect held. A relaxation stops, often at its first step in the second functional, once it is predicted to gain under 4 meV more in the first or 8 meV in the second, and that gain is counted. One that runs out of steps may have up to 50 meV left. The size correction (after Kumagai and Oba) uses a static permittivity of 40 to 120 by axis.", "Each charge's spin was chosen at a k-point that splits degenerate levels, and in PBEsol unless another came close there, so a higher one may be the true one. Only its likeliest places were calculated, so a lower one may have been missed. Only the nearest neighbours are listed, so longer bonds may be left out.", "The remaining notes are on the crystal's structure and ground state.", "With spin–orbit coupling a gap in r²SCAN is usually too narrow, so it needn't be nearer the real one than the gap without."], "caution": "Some of these results are doubtful; see the notes after them.", "structure": {"cell": {"a": 6.668, "b": 6.979, "c": 7.626, "alpha": 73.2, "beta": 88.99, "gamma": 75.71}, "sites": [["Bi", "2i", 0.2596, 0.4903, 0.3798], ["Bi", "2i", 0.267, 0.5361, 0.8718], ["Bi", "2i", 0.4866, 0.0135, 0.7562], ["Ta", "1a", 0, 0, 0], ["Ta", "1b", 0, 0, 0.5], ["O", "2i", 0.0894, 0.9333, 0.7672], ["O", "2i", 0.1055, 0.6987, 0.1249], ["O", "2i", 0.1008, 0.6979, 0.5294], ["O", "2i", 0.2748, 0.0418, 0.4347], ["O", "2i", 0.2743, 0.0522, 0.0319], ["O", "2i", 0.4734, 0.3346, 0.1298], ["O", "2i", 0.4743, 0.3807, 0.689]], "relaxed_in": "r²SCAN", "starting_structure": "a guess, made by putting other elements into another crystal's structure, and relaxing or resizing it with learned potentials"}, "values": {"host_band_gap_eV": 3.73, "stable_charges": null, "transition_levels": [{"charges": "+5/+4", "above_valence_band_eV": 2.45, "below_conduction_band_eV": 1.28}, {"charges": "+4/+3", "above_valence_band_eV": 2.56, "below_conduction_band_eV": 1.17}, {"charges": "+3/+1", "above_valence_band_eV": 2.56, "below_conduction_band_eV": 1.16}, {"charges": "+1/0", "above_valence_band_eV": null, "below_conduction_band_eV": null}]}, "ground_state": {"method": "r²SCAN", "program": "our DFT code", "energy_above_hull_meV_per_atom": 0, "magnetic_order": "none"}, "notes_on_the_results": {"notes": ["VASP then ran HSE06 on five of the defect's structures and on the perfect cell, with the atoms held. Those are the states that were stable in r²SCAN or might become so, with any other spin that lay lowest in PBEsol but that neither of the two could hold, and the hybrid hasn't tested any other charge. The valence-band top is the perfect cell's highest level, moved by r²SCAN's step from its k-point to the true top, and the gap of 3.7 eV is HSE06's by our DFT code. These values leave out spin–orbit coupling, which narrows the ground state's gap by 0.37 eV.", "The study in r²SCAN has these doubts. No charge more negative than +1 was calculated. The defect may rearrange again to take more carriers, so which of those are stable isn't known. The hybrid ran only on its structures, so a level beside a charge of 0 isn't settled here either.", "As the Fermi level rises through the gap, the defect's charge seems to go from +5 to +4, then +3, then +1, then 0. (+5/+4) lies 2.45 eV above the valence-band top and 1.28 eV below the conduction-band bottom. (+4/+3) lies 2.56 eV above the valence-band top and 1.17 eV below the conduction-band bottom. (+3/+1) lies 2.56 eV above the valence-band top and 1.16 eV below the conduction-band bottom. It takes more than one electron at once, but there the charge +2 lies 0.07 eV higher, so near that a negative U isn't shown. (+1/0) isn't settled: at a charge of 0, its electron might trap itself in so polar a crystal, and no distortion that would trap it was calculated. It isn't known whether the defect can turn negative.", "Counting from the valence-band top, the study from r²SCAN's energies, in the same gap, has (+5/+4) at 2.42 eV; (+4/+1) at 2.57 eV; (+1/0) not settled. Not all of that study's levels are settled.", "At a charge of +3, it has 5 O at 1.89 to 2.10 Å, and one Bi atom has moved 1.2 Å away from it. At a charge of +4, with one unpaired electron and 63% of the atoms' spin on one Bi, it has 5 O at 1.86 to 2.02 Å, and 2 Bi atoms have moved 0.8 to 1.0 Å away from it. At a charge of +1, it has 5 O at 1.91 to 2.15 Å, and 2 Bi atoms have moved 0.9 to 1.0 Å away from it. At a charge of +5, it has 5 O at 1.86 to 2.07 Å, and 3 Bi atoms have moved 0.6 to 0.8 Å away from it.", "At a charge of +5 and +1 at least one starting structure didn't settle, or rearranged the whole cell, and is left out. Where Ta has a partly filled d or f shell, its levels are less sure, since its structures and spins come from semilocal functionals, and a hybrid too can misplace such a shell. At a charge of +5 the correction for the cell's size is 1.3 eV. It takes the charge as a point, and hasn't been tested here at so high a charge, so what rests on that state is less sure than usual.", "The charge +4 is stable by only 0.05 eV, which is within this method's error, so it may not be stable at all. In such a compound of Bi and Ta, HSE06's gap may be too wide as well as too narrow, and the levels' depths err with it.", "The remaining notes are on the crystal's structure and ground state.", "Learned potentials relaxed some other structures of this formula and put them higher, and DFT didn't calculate them, so one may still be lower.", "Without spin–orbit coupling, a wide gap in r²SCAN of an oxide of Bi is typically within about 10% of the measured edge of absorption."], "on_the_method": {"known_error": "This sort of defect wasn't checked systematically, but donors' levels deeper than 0.1 eV were 0.3 eV from measured ones on average, and anion vacancies' 0.5 eV."}}, "run_times": {"this_property": ["Our DFT code, r²SCAN single point (22 atoms, 36 k-points): 19 s on 4 vCPUs (AMD EPYC).", "Our DFT code, HSE06 single point with band energies (22 atoms, 18 k-points, bands at 5 k-points): 1.8 min on 16 vCPUs (AMD EPYC).", "Our DFT code, r²SCAN single point with band energies (22 atoms, 75 k-points, bands at 4 k-points): 15 s on 16 vCPUs (Intel Xeon).", "Our DFT code, r²SCAN DFPT Γ-point phonons, permittivity and Born charges with their ground state (22 atoms, 36 k-points, further k-points of its own for the field's response): 92 s on 16 vCPUs (AMD EPYC).", "Our DFT code, r²SCAN DFPT Γ-point phonons with their ground state (22 atoms, 120 k-points): 3.4 min on 16 vCPUs (AMD EPYC).", "pydefect, finite-size charge corrections, 23 runs: 2 to 4 s each on 4 vCPUs (Intel Xeon), summing to 61 s.", "Its runs, timed or not, include those on the perfect crystal, and the semilocal search for the defect's structures."]}}